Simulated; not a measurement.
{"formula": "Ag3Sc2SnSe6", "space_group": "C2/m", "property": "optical response and colour of a metal", "method": {"name": "r²SCAN", "program": "dft", "known_error": "In our tests on 21 metals, its reflectance near 633 nm missed the measured one by 4 percentage points in the median, but by 19 to 28 in copper, TiN and AuAl₂, and in an earlier test by 38 in VN."}, "notes": ["The spectrum is that of independent particles, without local fields or spin–orbit coupling. The free electrons' damping isn't calculated, but taken as 0.1 eV. The transitions between bands are smeared by 0.1 eV, and their lifetimes, which would smooth peaks and dips, are left out.", "A reflectance is a flat surface's at normal incidence, and the colour is that of its mirror reflection in daylight. They and ε are means over polarisations. The film is free-standing and has that mean ε, and the sunlight is AM1.5G. The sphere is far smaller than the wavelength, and a value for a range is a mean over photon energy. The dip is the lowest clear local minimum from 390 to 750 nm, and its place is only rough.", "r²SCAN puts the filled d bands of Ag too high, so any transitions from them begin too low, in a true metal by some tenths of an eV.", "The lowest plasmon is taken as the first energy at which ε₁ rises through zero with an ε₂ under 2, or under 5 if that zero is sharp. The strongest peak of energy loss can lie far higher."], "structure": {"cell": {"a": 17.734, "b": 3.944, "c": 7.931, "beta": 103.38}, "sites": [["Ag", "2a", 0, 0, 0], ["Ag", "4i", 0.3316, 0, 0.6612], ["Sc", "4i", 0.3317, 0, 0.1603], ["Sn", "2c", 0, 0, 0.5], ["Se", "4i", 0.1648, 0, 0.5974], ["Se", "4i", 0.1744, 0, 0.08], ["Se", "4i", 0.4941, 0, 0.24]], "relaxed_in": "r²SCAN", "starting_structure": "a calculated one from the Alexandria database"}, "values": {"unscreened_plasma_energy_of_free_electrons_eV": 1.83, "least_unscreened_plasma_energy_over_polarisations_eV": 1.13, "polarisation_of_plasmon_and_onset": "in the direction in which the crystal conducts best", "lowest_plasmon_eV": 0.51, "interband_onset_eV": 0.58, "width_of_clear_window_above_plasmon_eV": 0.07, "reflectance_percent": {"450 nm": 37, "550 nm": 34, "633 nm": 30, "650 nm": 30}, "permittivity_at_633_nm": {"ε1": 9.6, "ε2": 4.9}, "dip_in_reflectance": {"wavelength_nm": 650, "reflectance_percent": 30}, "interband_ε2": {"0.5 eV": 0.14, "0.75 eV": 2.0, "1 eV": 4.5, "1.25 eV": 5.6, "1.5 eV": 7.0, "2 eV": 4.8, "3 eV": 9.0, "5 eV": 9.4}, "colour_CIELAB": {"L*": 65, "a*": -2, "b*": -4, "C*": 4}, "sunlight_absorbed_by_an_opaque_piece_percent": 67, "daylight_through_a_10_nm_film_percent": 48, "width_of_hyperbolic_range_eV": 0.13, "absorption_of_a_small_sphere_in_water_um2_per_um3": {"400 to 700 nm": 7.2, "700 to 1350 nm": 3.5}, "mean_interband_ε2_from_800_to_2500_nm": 4.0}, "ground_state": {"method": "r²SCAN", "program": "dft", "energy_above_hull_meV_per_atom": 47, "magnetic_order": "none"}, "notes_on_the_results": {"notes": ["The free electrons' plasma energy is 1.83 eV (2.1 along b, 2.1 at 4° from c and 1.1 nearly perpendicular to the bc plane). The plasmon is given for light polarised in the direction in which the crystal conducts best. With the transitions between bands, the lowest plasmon lies at 0.51 eV, where that polarisation's ε₁ rises through zero and ε₂, with the free electrons' part, is 3.4. With such a loss a zero counts only if its width is under a fifth of its energy, and this one's width is 0.09 eV, which depends on the assumed damping.", "Up to 8 eV, the mean ε₂ of the transitions between bands has local peaks of 8.2 at 1.6 eV and 15 at 3.9 eV. For light polarised in the direction in which the crystal conducts best, the ε₂ of the transitions between bands first reaches 1 at 0.58 eV. It stays under 1 from the plasmon up to 0.58 eV, which is a clear window of 0.07 eV, less than the transitions are smeared by.", "At 633 nm, depending on the polarisation, the reflectance runs from 27 to 33%, a contrast of 6 points.", "Between 0.5 and 5 eV, a small sphere of it in water absorbs with its most prominent peak at 1.76 eV, where its cross-section for each volume is 6.3 μm² per μm³ and ε is 9.1 + 8.2i for the polarisation that absorbs most. By 5 eV that cross-section has risen further, to 57. The sphere's plasmon needs ε₁ near −3.5 and a small ε₂.", "From 0.35 eV to 0.48 eV the crystal is hyperbolic: ε₁ is negative for one polarisation and positive for another, and in both larger in size than ε₂. The loss matters least at 0.38 eV, where ε is −14 + 7.3i along c and 4.8 + 2.2i perpendicular to the bc plane. Its lower end is set by the positive ε₁, and just beyond it ε is 2.8 + 3.0i perpendicular to the bc plane. Its upper end is set by the negative ε₁, and just beyond it ε is −3.1 + 3.6i at 3° from c."]}, "run_times": {"this_property": ["r²SCAN single point with independent-particle optics (12 atoms, 240 k-points, 120-point k-mesh for the optics, 181 bands, k·p interpolation between the k-points): 52 s on 16 vCPUs (Intel Xeon)."]}}